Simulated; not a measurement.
{"formula": "LaPdAu4", "space_group": "P-6m2", "property": "Mössbauer parameters", "of": {"nucleus": "197Au"}, "method": {"name": "r²SCAN", "program": "dft", "known_error": "Those of linear gold(I) were 11 to 38% too small, and those of square-planar gold(III) up to 1.9 mm/s off, most of all where the measured one is near zero."}, "notes": ["Spin–orbit coupling is left out, which can move the gradients at and beside Au. In our tests it moved some heavy elements' by next to nothing, and Bi's in Bi₂Se₃ by over half.", "The line was fitted to shifts from −1.47 to +2.45 mm/s, so one outside that range may be further off."], "values": {"sites": {"Au1": {"isomer_shift_mm_per_s": null, "quadrupole_splitting_mm_per_s": -2.23, "Vzz_1e21_V_per_m2": -21.1, "asymmetry": 0, "Vzz_axis": "along c"}, "Au2": {"isomer_shift_mm_per_s": null, "quadrupole_splitting_mm_per_s": 2.65, "Vzz_1e21_V_per_m2": 22.7, "asymmetry": 0.79, "Vzz_axis": "at right angles to c"}}}, "structure": {"cell": {"a": 5.529, "c": 4.638}, "sites": [["La", "1a", 0, 0, 0], ["Pd", "1c", "1/3", "2/3", 0], ["Au", "1e", "2/3", "1/3", 0], ["Au", "3k", 0.4989, 0.5011, 0.5]], "relaxed_in": "r²SCAN", "starting_structure": "a calculated one, made by putting other elements into a structure from the Materials Project or the Crystallography Open Database and relaxing it with the learned potential PET-OMat"}, "ground_state": {"method": "r²SCAN", "program": "dft", "energy_above_hull_meV_per_atom": 60, "magnetic_order": "none"}, "notes_on_the_results": {"notes": ["The parameters are for atoms at rest. Velocities are for the γ ray of 77.3 keV. The splitting has the sign of eQVzz, for the ground level's tabulated quadrupole moment Q of +547 mb (Stone, IAEA, INDC(NDS)-0833, 2021). A site's number counts its element's sites in the structure's order.", "At Au1 the isomer shift comes out as +2.80 mm/s.", "At Au2 the isomer shift comes out as +1.54 mm/s.", "By Löwdin's projections in the DFT code, Au1's d orbitals hold 9.66 electrons, and dxy + dx²−y² − (dxz + dyz)/2 − dz² is 0.00, with z along the axis of Vzz; Au2's d orbitals hold 9.70 electrons, and dxy + dx²−y² − (dxz + dyz)/2 − dz² is −0.02, with z along the axis of Vzz. These counts move charge from anions to cations, so they compare only between sites with like neighbours, and to about 0.03 electron. A positive imbalance makes Vzz more positive, but uneven p orbitals, which aren't counted, often outweigh it.", "The isomer shift is against a source in Pt, from the density at the nucleus by a straight line that is fitted to the measured shifts of 12 sites. It misses those by nearly a fifth of their range, so the shift isn't given as a value."]}, "run_times": {"this_property": ["r²SCAN single point with electric field gradients (6 atoms, 4,050 k-points): 1.7 min on 4 vCPUs (Intel Xeon).", "r²SCAN single point with electric field gradients on a coarser k-mesh as a check (6 atoms, 2,016 k-points): 43 s on 4 vCPUs (Intel Xeon).", "r²SCAN single point (6 atoms, 891 k-points): 22 s on 4 vCPUs (AMD EPYC).", "Together these used 11 vCPU-minutes."]}}